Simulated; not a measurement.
{"formula": "Co2Mn3S8", "space_group": "C2/m", "property": "magnetic ordering temperature, exchange couplings and magnons", "method": {"name": "r²SCAN fit to collinear orders' energies, with a classical Monte Carlo", "program": "The DFT code and UppASD 6.0.2", "known_error": "On insulators in our tests, it came within a quarter of the measured ordering temperature for 8 of 17, and was mostly too high."}, "notes": ["The couplings are from the energies of collinear orders, with the relaxed crystal held. 25 runs were made, in cells of up to 26 atoms. The k-meshes have 48 to 96 points.", "The Curie–Weiss temperature is much rougher than an ordering temperature, and can have the wrong sign where couplings compete.", "For Cr, Mn, Fe and Ni, r²SCAN's couplings are about 1.2 to 2.2 times too strong (judging by Alaei et al., arXiv:2504.15764). Classical spins order too low, which partly hides that in the temperature.", "An element's sites are numbered as they come in the structure.", "The remaining notes are on the crystal's structure and ground state.", "r²SCAN can choose the wrong magnetic order, or give one to a crystal that really has none."], "caution": "Some of these results are doubtful; see the notes after them.", "values": {"neel_temperature_K": null}, "structure": {"cell": {"a": 11.63, "b": 6.73, "c": 6.217, "beta": 109.22}, "sites": [["Co", "4i", 0.2515, 0, 0.5117], ["Mn", "2a", 0, 0, 0], ["Mn", "4h", 0, 0.252, 0.5], ["S", "4i", 0.122, 0, 0.7261], ["S", "4i", 0.3738, 0, 0.2899], ["S", "8j", 0.1334, 0.241, 0.2902]], "relaxed_in": "r²SCAN", "starting_structure": "a calculated one from the Alexandria database"}, "ground_state": {"method": "r²SCAN", "program": "dft", "energy_above_hull_meV_per_atom": 56, "magnetic_order": "antiferromagnetic"}, "notes_on_the_results": {"notes": ["The fit is too poor for any of the figures below to be given as a value. Such a misfit comes from couplings of more than two spins, from orbitals that are filled differently in different orders, or from longer couplings than could be fitted.", "They are fitted to E = −Σ J e·e over pairs of unit vectors, so a positive J favours parallel spins. There are 7 couplings, out to 6.2 Å, which take in those of longer bonds. Of the couplings, 5 are too small to tell from none, and taken as none. The fit has no separate term for one bond within that reach, at 6.22 Å, so its coupling is either missing or taken in by others. The fit misses the energies by 5.6 meV per spin, where those energies span 31 meV per spin. The spins are Mn1 5.0 and Mn2 3.0 μB, by the orders' net moments.", "The chief couplings in meV, each with the first atom's number of such neighbours: Mn2–Mn2 +11.6 (1 at 3.34 Å), +8.3 (1 at 3.39 Å).", "All of one atom's couplings add up to: Mn1 0.00, Mn2 +19.9 meV.", "In the model this order is stable against every small turn, so no spiral, canting or other order lies lower.", "In a classical Monte Carlo (UppASD) it orders at 1.7 K, against 77 K in mean field. Its couplings of over a twentieth of the strongest join the spins only into chains. The Monte Carlo's figure then rests on what little holds the order together, and on the shape of the sample that was simulated, so it isn't given as a value. Whether and where the real crystal orders would also depend on quantum fluctuations and on the anisotropy, which is left out. The Curie–Weiss temperature is +32 K for these classical spins.", "Magnons, by UppASD's linear spin-wave theory without anisotropy: their band is 27 meV wide, and a softer mode lies below the long waves, so no speed is given for them.", "With the same couplings, quantum spins that all had one S would have mean-field and Curie–Weiss temperatures (S + 1)/S times as large as these classical ones. But the model's moments differ in size, and if the real spins do too, no such factor holds.", "The remaining notes are on the crystal's structure and ground state.", "Without a U, the gap in r²SCAN of a compound with moments on an open d shell can be several times too narrow."]}, "run_times": {"this_property": ["r²SCAN single point, 25 runs (spin-polarised): from 8 s (13 atoms, 96 k-points) to 46 s (26 atoms, 48 k-points) on 16 vCPUs (AMD EPYC), summing to 9.4 min.", "UppASD, classical Heisenberg Monte Carlo temperature scan with the model's ground state and spin waves (6 spins and 4 couplings per cell, supercells of some thousands of spins): 32 s on 16 vCPUs (AMD EPYC).", "Together these used 2.7 vCPU-hours."]}}